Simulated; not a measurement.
{"formula": "Co6OF11", "space_group": "P1", "property": "relaxed structure and formation energy", "method": {"name": "r²SCAN+U (U = 2.3 eV on Co)", "program": "dft", "known_error": "On oxides and halides with a U in our tests, it missed measured formation enthalpies by 0.03 eV per atom and volumes by 1% on average. Its competing phases and elements may have used any of our builds. Put on one zero, their energies agreed within 0.13 meV per atom in nine of ten, but about one magnetic run in fifty ended in another state."}, "notes": ["A learned potential took the relaxation's first steps, and DFT finished it. No distortion of lower symmetry was looked for, except any that an order of spins or orbitals brings, so the crystal may be unstable against one.", "The hull is built from a list of measured and predicted phases of these elements, in the same method. Most of those were relaxed by a learned potential and then loosely by DFT, which in a few left the potential's cell as it was.", "The energies of the metals with a U, and of O₂, F₂ and Cl₂, each have a shift that is fitted to measured formation enthalpies.", "In our tests on fluorides of Cr and Co, the method favoured the metal's higher valence by about 0.2 eV per metal atom, which bears on the energy above the hull.", "A label such as Co1 counts that element's sites, in the structure's order.", "The formation energy is relative to Co's fitted energy, O₂'s fitted energy and F₂'s fitted energy.", "In our tests on five chlorides and bromides, the gap in r²SCAN with a U was up to 1.5 eV too narrow. We have tested no fluoride, whose gap may be several eV too narrow.", "r²SCAN+U can choose the wrong magnetic order, or give one to a crystal that really has none."], "caution": "Some of these results are doubtful; see the notes after them.", "values": {"formation_energy_eV_per_atom": -2.227, "energy_above_hull_meV_per_atom": 24, "band_gap_eV": 1.6, "density_g_per_cm3": 4.65, "volume_Å3_per_atom": 11.47, "magnetic_order": "ferrimagnetic", "kind_of_order_is_decided_in_this_method": false, "net_moment_μB_per_formula_unit": 1.0, "dimensions_of_bonding": 3, "is_polar": true, "nearest_neighbours_Å": {"Co–O": 1.74, "Co–F": 1.98}, "neighbours": {"Co1, Co2 and Co6": "6 F at 1.98 to 2.08 Å [CoF₆ octahedron, angles 76 to 104°]", "Co3": "1 O at 1.74 Å and 5 F (2 at 2.03, 2 at 2.04 and 1 at 2.06 Å) [CoOF₅ octahedron, uneven bonds, angles 79 to 100°]", "Co4 and Co5": "1 O at 1.99 to 2.01 Å and 5 F at 2.03 to 2.13 Å [CoOF₅ octahedron, angles 76 to 106°]", "O": "3 Co (1 at 1.74, 1 at 1.99 and 1 at 2.01 Å)", "F1, F2, F3, F4, F5, F6, F9, F10 and F11": "3 Co at 1.99 to 2.09 Å", "F7": "3 Co (1 at 1.98, 1 at 2.03 and 1 at 2.06 Å)", "F8": "3 Co (1 at 2.06, 1 at 2.08 and 1 at 2.13 Å)"}, "shortest_distances_of_other_pairs_Å": {"Co–Co": 3.08}, "lowest_mixture_of_other_formulas": [{"formula": "CoF2", "space_group": "P4_2/mnm", "share_of_atoms": 0.917, "formation_energy_eV_per_atom": -2.363, "structure_is_from": "the Materials Project"}, {"formula": "Co3O4", "space_group": "Fd-3m", "share_of_atoms": 0.065, "formation_energy_eV_per_atom": -1.309, "structure_is_from": "the Materials Project"}, {"formula": "O2", "share_of_atoms": 0.018}], "energy_above_that_mixture_meV_per_atom": 24}, "structure": {"cell": {"a": 4.659, "b": 5.642, "c": 7.865, "alpha": 87.69, "beta": 89.33, "gamma": 89.05}, "sites": [["Co", "1a", 0, 0, 0], ["Co", "1a", 0.0009, 0.3345, 0.6677], ["Co", "1a", 0.029, 0.6471, 0.3236], ["Co", "1a", 0.4855, 0.503, 0.0097], ["Co", "1a", 0.4949, 0.1737, 0.3315], ["Co", "1a", 0.5107, 0.8301, 0.6622], ["O", "1a", 0.2929, 0.4661, 0.2368], ["F", "1a", 0.1916, 0.6385, 0.5639], ["F", "1a", 0.196, 0.9586, 0.2349], ["F", "1a", 0.1977, 0.2958, 0.8977], ["F", "1a", 0.3056, 0.8001, 0.8964], ["F", "1a", 0.3124, 0.1317, 0.5656], ["F", "1a", 0.6932, 0.5335, 0.7737], ["F", "1a", 0.6953, 0.201, 0.1007], ["F", "1a", 0.7159, 0.8629, 0.4258], ["F", "1a", 0.8032, 0.702, 0.1055], ["F", "1a", 0.8006, 0.3778, 0.4361], ["F", "1a", 0.8082, 0.0337, 0.7655]], "relaxed_in": "r²SCAN+U (U = 2.3 eV on Co)", "before_relaxation": {"source": "a calculated one from the Alexandria database", "space_group": "P1", "cell": {"a": 4.736, "b": 5.71, "c": 7.943, "alpha": 87.21, "beta": 89.47, "gamma": 88.94}, "sites": [["Co", "1a", 0, 0, 0], ["Co", "1a", 0.0016, 0.3325, 0.6687], ["Co", "1a", 0.0255, 0.6498, 0.3257], ["Co", "1a", 0.4858, 0.5049, 0.0117], ["Co", "1a", 0.4907, 0.1767, 0.3326], ["Co", "1a", 0.5114, 0.8273, 0.6623], ["O", "1a", 0.2968, 0.4665, 0.2352], ["F", "1a", 0.1952, 0.6344, 0.565], ["F", "1a", 0.197, 0.9611, 0.2336], ["F", "1a", 0.2001, 0.293, 0.9001], ["F", "1a", 0.3039, 0.796, 0.8955], ["F", "1a", 0.3128, 0.1304, 0.5661], ["F", "1a", 0.695, 0.5306, 0.775], ["F", "1a", 0.6974, 0.2036, 0.103], ["F", "1a", 0.7121, 0.8639, 0.4269], ["F", "1a", 0.8033, 0.7041, 0.1026], ["F", "1a", 0.8035, 0.3741, 0.4366], ["F", "1a", 0.8079, 0.0302, 0.7668]]}}, "notes_on_the_results": {"notes": ["Through their 6 F, Co1, Co2 and Co6 each share edges with 2 Co, and corners with 8 Co (Co–F–Co 125 to 132°). Through their 1 O and 5 F, Co3 to Co5 each share edges with 2 Co, and corners with 8 Co (Co–O/F–Co 125 to 133°).", "Another structure of this formula, one from the Materials Project in space group C2, lies 2 meV per atom below the crystal, which counts as a tie, and has nearly the same volume.", "Occupations of the d shells' natural orbitals, out of 1 for each spin, with U = 2.3 eV on Co: Co1, majority 1.00 × 4, 0.99 and minority 1.00 × 2, 0.10, 0.08, 0.03; Co2, majority 1.00 × 5 and minority 1.00 × 2, 0.09, 0.08, 0.03; Co3, majority 1.00 × 4, 0.99 and minority 1.00, 0.31, 0.27, 0.26, 0.11; Co4, majority 1.00 × 2, 0.99 × 2, 0.98 and minority 1.00 × 2, 0.11, 0.08, 0.03. Other sites are left out.", "The electrons with a U may settle in several states, and this is the lowest that a search found in this cell.", "Whether the band gap is direct is left open, since the calculated cell is nearly 3 copies of a smaller one, whose bands it folds together."]}, "run_times": {"relaxation_and_ground_state": ["The learned potential PET-OMat, first guess at the structure, which DFT may not use (18 atoms): 10 s on 4 vCPUs (AMD EPYC).", "r²SCAN+U single point, 52 runs (spin-polarised): from 10 s (18 atoms, 48 k-points, light settings) to 1.7 min (18 atoms, 180 k-points) on 16 vCPUs, summing to 21 min.", "r²SCAN+U single point, 3 runs (18 atoms, light settings): from 21 s (48 k-points) to 32 s (24 k-points, spin-polarised) on 4 vCPUs (AMD EPYC), summing to 74 s.", "r²SCAN+U search for the lowest filling of the orbitals, 2 runs (18 atoms, 12 k-points, spin-polarised, light settings): 62 s to 8.4 min each on 4 vCPUs (AMD EPYC).", "r²SCAN+U relaxation, 3 runs (spin-polarised): from 41 s (18 atoms, 48 k-points, 6 steps) to 70 s (36 atoms, 24 k-points, 6 steps) on 16 vCPUs (AMD EPYC), summing to 2.8 min.", "r²SCAN+U single point with band energies, 2 runs (18 atoms, 180 k-points, spin-polarised): 45 s (bands at 53 k-points) and 60 s (bands at 178 k-points) on 16 vCPUs (AMD EPYC).", "Together these used 7.6 vCPU-hours."]}}